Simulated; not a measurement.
{"formula": "RbYHg2F8", "space_group": "C2/m", "property": "relaxed structure and formation energy", "method": {"name": "r²SCAN", "program": "our DFT code", "known_error": "On oxides and halides in our tests, it missed measured formation enthalpies by 0.07 eV per atom and volumes by 1% on average. Its competing phases and elements may have used any of our builds. Put on one zero, their energies agreed within 0.13 meV per atom in nine of ten, but about one magnetic run in fifty ended in another state."}, "notes": ["The values with spin–orbit coupling rest on a further run, with no atom moved. All the others leave it out. In our tests on six compounds, our DFT code and VASP differed by 0.01 eV per atom on average in the coupling's effect on the formation energy.", "The hull is built from a list of measured and predicted phases of these elements, in the same method. Most of those were relaxed by a learned potential and then loosely by DFT, which in a few left the potential's cell as it was.", "In our tests the cohesive energies of 22 transition metals missed by 0.4 eV per atom on average, and a compound carries its elements' errors in proportion.", "A label such as F1 counts that element's sites, in the structure's order.", "The formation energy is relative to bcc Rb, hcp Y (ferromagnetic in r²SCAN, unlike the real metal; the moments lower that metal by about 40 meV per Y atom), solid Hg and F₂ molecules.", "Our list of phases has no other structure of this formula, so none was compared.", "The gap of a halide in r²SCAN is typically 25 to 35% too narrow, by our tests.", "With spin–orbit coupling a gap in r²SCAN is usually too narrow, so it needn't be nearer the real one than the gap without."], "values": {"formation_energy_eV_per_atom": -2.752, "energy_above_hull_meV_per_atom": 64, "cohesive_energy_eV_per_atom": 3.82, "band_gap_eV": 3.08, "gap_is_direct": false, "least_direct_gap_eV": 3.15, "density_g_per_cm3": 6.27, "volume_Å3_per_atom": 16.06, "magnetic_order": "none", "formation_energy_with_spin_orbit_eV_per_atom": -2.741, "band_gap_with_spin_orbit_eV": 2.94, "least_direct_gap_with_spin_orbit_eV": 3.01, "dimensions_of_bonding": 3, "is_polar": false, "nearest_neighbours_Å": {"Hg–F": 2.21, "Y–F": 2.23, "Rb–F": 2.71}, "neighbours": {"Rb": "8 F (2 at 2.71, 2 at 2.76 and 4 at 2.82 Å)", "Y": "8 F (2 at 2.23, 4 at 2.30 and 2 at 2.33 Å) [YF₈ cube]", "Hg": "7 F at 2.21 to 2.52 Å", "F1": "1 Hg at 2.21 Å, 1 Y at 2.23 Å and 1 Rb at 2.76 Å", "F2": "1 Y at 2.33 Å, 2 Hg at 2.37 Å and 1 Rb at 2.71 Å", "F3": "3 Hg (1 at 2.30 and 2 at 2.52 Å) and 2 Rb at 2.82 Å", "F4": "2 Y at 2.30 Å and 1 Hg at 2.41 Å"}, "shortest_distances_of_other_pairs_Å": {"Rb–Hg": 3.45, "Rb–Rb": 3.86, "Y–Y": 3.86, "Hg–Hg": 3.86, "Y–Hg": 3.95}, "lowest_mixture_of_other_formulas": [{"formula": "RbY3F10", "space_group": "P6_3mc", "share_of_atoms": 0.389, "formation_energy_eV_per_atom": -4.303}, {"formula": "HgF2", "space_group": "Fm-3m", "share_of_atoms": 0.333, "formation_energy_eV_per_atom": -1.614, "structure_is_from": "the Materials Project"}, {"formula": "RbHgF3", "space_group": "Pnma", "share_of_atoms": 0.278, "formation_energy_eV_per_atom": -2.174, "structure_is_by_analogy": true}], "energy_above_that_mixture_meV_per_atom": 64}, "structure": {"cell": {"a": 12.107, "b": 3.855, "c": 8.349, "beta": 98.45}, "sites": [["Rb", "2a", 0, 0, 0], ["Y", "2c", 0, 0, 0.5], ["Hg", "4i", 0.2693, 0, 0.2034], ["F", "4i", 0.1133, 0, 0.3122], ["F", "4i", 0.1176, 0, 0.7472], ["F", "4i", 0.3279, 0, 0.9533], ["F", "4i", 0.3972, 0, 0.4538]], "relaxed_in": "r²SCAN", "before_relaxation": {"source": "a calculated one from the Alexandria database", "space_group": "P-1", "cell": {"a": 4.184, "b": 6.034, "c": 8.362, "alpha": 83.22, "beta": 87.43, "gamma": 82.23}, "sites": [["Rb", "1a", 0, 0, 0], ["Y", "1b", 0, 0, 0.5], ["Hg", "2i", 0.4248, 0.4574, 0.2283], ["F", "2i", 0.0363, 0.7475, 0.7313], ["F", "2i", 0.0784, 0.763, 0.317], ["F", "2i", 0.4331, 0.2965, 0.9693], ["F", "2i", 0.4578, 0.2013, 0.4544]]}}, "notes_on_the_results": {"notes": ["DFT reaches this structure both by itself and after a learned potential has taken the relaxation's first steps. No distortion of lower symmetry was looked for, except any that an order of spins or orbitals brings, so the crystal may be unstable against one.", "The crystal's relaxation began in space group P-1 with 12 atoms in the primitive cell, and ended within 0.03 Å of the higher symmetry of space group C2/m.", "Through its 8 F, Y shares edges with 2 Y and 4 Hg, and corners with 2 Hg. Through its 7 F, Hg shares edges with 2 Y and 4 Hg, and a corner with 1 Y. That count leaves out Rb.", "The RbHgF₃ in the mixture lies 11 meV per atom below a measured form, which is in space group Pm-3m (COD 1527534).", "No moments survive from a start with parallel spins.", "The band gap is indirect, from the zone-boundary point k = (0, 0, 0.5) to Γ. The least direct gap lies at Γ. Here k is in the reciprocal axes of the conventional cell."]}, "run_times": {"relaxation_and_ground_state": ["The learned potential PET-MAD, first guess at the structure, which DFT may not use (12 atoms): 11 s on 4 vCPUs (AMD EPYC).", "Our DFT code, r²SCAN single point, 3 runs (12 atoms): from 9 s (30 k-points) to 25 s (48 k-points, spin-polarised) on 4 vCPUs (Intel Xeon), summing to 58 s.", "Our DFT code, r²SCAN relaxation, 3 runs (12 atoms): from 14 s (30 k-points, 12 steps) to 37 s (200 k-points, 2 steps) on 16 vCPUs (Intel Xeon), summing to 69 s.", "Our DFT code, r²SCAN relaxation (12 atoms, 30 k-points, 2 steps): 17 s on 4 vCPUs (Intel Xeon).", "Our DFT code, r²SCAN single point with band energies (12 atoms, 48 k-points, bands at 211 k-points): 12 s on 16 vCPUs (Intel Xeon).", "Our DFT code, r²SCAN single point with band energies, 2 runs (12 atoms, 48 k-points): 14 s (bands at 15 k-points) and 18 s (bands at 29 k-points) on 4 vCPUs (Intel Xeon).", "Our DFT code, r²SCAN+SOC single point with band energies, 2 runs (12 atoms, 30 k-points): 9 s (bands at 14 k-points) and 20 s (with a search for the band edges over many further k-points) on 16 vCPUs (Intel Xeon).", "Together these used 37 vCPU-minutes."]}}